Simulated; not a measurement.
{"formula": "BaPm2PdO5", "space_group": "P4/mbm", "property": "refractive index and optical absorption", "method": {"name": "r²SCAN by independent particles, moved to HSE06's gap, without excitons, local fields, phonons or spin–orbit coupling", "program": "our DFT code", "known_error": "We have no test with 4f electrons held in the core, and in our tests on 54 other crystals with direct gaps over 1.2 eV, it missed the refractive index measured below the gap by 3% on average."}, "notes": ["The 4f electrons of Pm are held in the core, so every transition from or to them is missing, and the real crystal can absorb light below these onsets.", "If this gap lies between the filled and the empty d levels of Pd, excitations within that shell can absorb light far below it.", "The onsets share the error of HSE06's gap. We have no test on such crystals, and in our tests on nine compounds of Pd, Pt or Ir without moments, none an oxide, fluoride or chloride, HSE06 missed the measured gap by 0.3 eV on average, either way.", "Coordinates of k are in the reciprocal axes of the conventional cell.", "The remaining notes are on the crystal's structure and ground state.", "Pm is calculated as trivalent, with its 4f electrons held in the core, so their moment and levels are left out. Its PAW file is pslibrary's, regenerated with an added f projector that was set by agreement with VASP.", "The gap in r²SCAN is usually too narrow, but the 4f levels that are left out, above all Pr's and Tb's, can really lie inside a wide gap, and make the real one narrower still."], "structure": {"cell": {"a": 6.711, "c": 5.906}, "sites": [["Ba", "2a", 0, 0, 0], ["Pm", "4h", 0.1726, 0.6726, 0.5], ["Pd", "2d", 0, 0.5, 0], ["O", "2b", 0, 0, 0.5], ["O", "8k", 0.3593, 0.8593, 0.2518]], "relaxed_in": "r²SCAN", "starting_structure": "a guess, made by putting other elements into another crystal's structure, and relaxing or resizing it with learned potentials"}, "values": {"refractive_index_at_long_wavelengths": 2.16, "electronic_permittivity": 4.65, "refractive_index_at_589_nm": 2.21, "refractive_index_at_589_nm_by_polarisation": {"across c": 2.19, "along c": 2.26}, "birefringence_at_long_wavelengths": 0.061, "birefringence_at_589_nm": 0.075, "abbe_number": 28, "onset_of_direct_absorption_at_1_per_μm_eV": 4.15, "onset_above_band_gap_eV": 0.09, "onset_of_direct_absorption_at_10_per_μm_eV": 4.28, "direct_absorption_at_589_nm_per_μm": 0, "efficiency_of_an_ideal_solar_cell_0.5_μm_thick_by_direct_absorption_percent": 0.0}, "ground_state": {"method": "r²SCAN", "program": "our DFT code", "energy_above_hull_meV_per_atom": 0, "magnetic_order_without_4f_moments": "none"}, "notes_on_the_results": {"notes": ["Every transition is moved up by 1.40 eV, which makes the least direct gap 4.15 eV, as in HSE06. The band gap in HSE06 is 4.07 eV, and without phonons nothing is absorbed between the two.", "The transition across r²SCAN's least direct gap, at a point near k = (0.22, 0.22, 0.42), is forbidden or nearly so: its Kane energy 2|p|²/m is under 0.01 eV. The first transition at that point whose mean Kane energy is 1 eV or more lies 2.14 eV higher.", "The polarisations' onsets lie close together: their spread, from where one reaches 1 per μm to where all do, is 0.05 eV.", "Up to 11 eV, the mean ε₂, smoothed by 0.1 eV, has 5 peaks, of which the lowest in energy and the most prominent are 1.3 at 4.5 eV, 6.9 at 6.3 eV, 6.2 at 7.2 eV and 6.0 at 10.0 eV."]}, "run_times": {"this_property": ["Our DFT code, HSE06 single point with band energies (18 atoms, 36 k-points, bands at 7 k-points): 1.8 min on 16 vCPUs (AMD EPYC).", "Our DFT code, r²SCAN single point with independent-particle optics (18 atoms, 72 k-points, 36-point k-mesh for the optics, 177 bands, k·p interpolation between the k-points): 2.2 min on 4 vCPUs (Intel Xeon).", "Our DFT code, r²SCAN single point with independent-particle optics (18 atoms, 72 k-points, 1 k-point for the optics, 70 empty bands): 41 s on 4 vCPUs (Intel Xeon).", "Together these used 40 vCPU-minutes."]}}